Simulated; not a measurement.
{"material": "amorphous Al₆₀La₃₃Mg₇ oxynitride with 21% N", "nominal_atomic_percent": {"Al": 25.8, "La": 14.19, "Mg": 3.01, "N": 11.97, "O": 45.03}, "how_its_cells_were_made": "The learned potential PET-MAD-S 1.6 cooled 6 melts of about 100 atoms (starting temperature 3500 to 4000 K) at 77 to 88 K/ps, with its pressure corrected to DFT's, to 45% of their starting temperature, and then to 300 K in a few ps. VASP, in r²SCAN+rVV10 without spin, then relaxed each glass's atoms and volume at 0 K. Springs kept the hot anions from pairing. So fast a quench leaves more disorder than a real glass has, and the composition may really crystallise or unmix.", "cell": "Number 3 of 6. One cell's values scatter about the glass's.", "atoms_in_the_cell": {"Al": 26, "La": 14, "Mg": 3, "N": 12, "O": 45}, "structure": {"method": "A learned potential's quench, last relaxed in r²SCAN+rVV10 by our DFT code.", "cubic_cell_side_angstrom": 10.989, "positions_angstrom": {"Al": [[5.4, 0.17, 3.71], [4.75, 9.25, 1.39], [7.01, 1.19, 1.73], [5.08, 2.64, 3.05], [4.59, 9.74, 6.73], [3.61, 5.5, 10.22], [4.63, 4.13, 7.37], [8.42, 0.15, 9.22], [10.43, 6.6, 0.83], [0.5, 6.7, 8.99], [9.77, 10.2, 6.64], [8.45, 5.71, 9.41], [0.98, 1.35, 7.12], [6.04, 8.02, 4.98], [3.87, 2.33, 0.33], [1.32, 9.26, 1.01], [3.1, 10.89, 0.12], [5.62, 10.47, 9.87], [4.28, 5.32, 5.03], [3.37, 1.95, 5.55], [9.16, 2.92, 7.61], [0.71, 3.74, 1.84], [0.23, 9.93, 9.23], [3.92, 1.38, 8.36], [9.52, 5.75, 3.26], [5.87, 6.43, 7.65]], "La": [[5.94, 5.89, 1.87], [1.19, 3.8, 9.15], [8.05, 9.13, 0.76], [10.09, 8.9, 3.72], [7.18, 4.16, 4.87], [9.24, 6.46, 6.38], [6.69, 0.81, 6.44], [9.19, 1.74, 3.88], [1.11, 4.33, 5.1], [6.61, 2.84, 10.1], [1.57, 7.95, 6.23], [10.39, 1.03, 0.62], [2.56, 7.0, 2.81], [1.93, 0.28, 3.32]], "Mg": [[8.69, 4.21, 1.12], [2.77, 8.76, 9.33], [7.07, 8.83, 8.09]], "N": [[1.61, 10.13, 10.4], [2.99, 9.51, 1.83], [3.38, 3.73, 6.09], [5.69, 5.21, 6.33], [4.0, 1.41, 3.91], [5.53, 9.86, 5.04], [8.22, 10.41, 7.52], [5.46, 2.67, 1.24], [4.33, 0.96, 10.08], [10.07, 6.3, 10.06], [6.69, 1.7, 3.66], [9.71, 10.29, 10.16]], "O": [[8.63, 1.91, 8.94], [0.2, 10.83, 7.6], [2.19, 1.82, 8.31], [1.6, 1.57, 5.49], [7.94, 4.95, 2.78], [1.85, 4.62, 2.82], [8.73, 4.53, 8.1], [6.79, 9.04, 9.96], [0.43, 5.89, 7.37], [8.32, 2.36, 1.1], [10.74, 6.67, 4.22], [5.69, 10.74, 1.95], [5.65, 8.0, 6.84], [0.86, 7.57, 1.16], [7.06, 0.48, 10.46], [9.58, 4.53, 4.72], [0.41, 3.23, 0.17], [10.39, 5.03, 1.79], [5.58, 10.39, 8.09], [0.18, 10.21, 1.97], [2.6, 1.36, 1.11], [10.89, 2.75, 7.31], [0.79, 8.36, 8.62], [2.65, 6.14, 5.06], [9.2, 7.25, 1.97], [8.47, 0.05, 2.13], [7.49, 6.8, 8.32], [5.02, 4.3, 3.68], [3.94, 6.22, 0.76], [4.0, 0.68, 6.69], [0.18, 2.33, 2.79], [5.26, 2.62, 8.03], [4.74, 5.48, 8.76], [8.29, 2.48, 6.15], [4.95, 6.87, 4.1], [9.81, 10.94, 5.04], [2.1, 6.13, 9.55], [6.02, 8.12, 1.69], [3.19, 9.02, 7.45], [4.32, 9.44, 10.6], [1.42, 9.01, 4.23], [3.34, 3.74, 10.35], [10.19, 8.55, 6.22], [7.71, 7.37, 4.85], [7.52, 5.01, 10.75]]}}, "density": {"method": "The volume that VASP's r²SCAN+rVV10 gave after the learned potential's quench.", "known_error": "It was 4% from the measured density (root mean square) in 45 oxide glasses and dense films.", "g_per_cm3": 4.51}, "thermal_conductivity": {"method": "Calculated by the harmonic theory of Allen and Feldman, in r²SCAN+rVV10 without spin, by our plane-wave PAW DFT code. That relaxed the cell's atoms again at its volume, to 0.003 eV/Å, and found its force constants by perturbation theory, at 500 eV and Γ. They were interpolated to 4×4×4 wavevectors, with the long-ranged forces of the Born charges. A mode's diffusivity sums its couplings to the others by the heat flux, and we gave that sum's delta function a Gaussian's standard deviation of 1.2 meV, which is four spacings of the lower half of the modes. The modes have Bose–Einstein statistics, and the structure is frozen at every temperature. Anharmonicity, the long free paths of sound waves, any electrons' heat and a film's interfaces are left out.", "known_error": "It usually reads low, and it failed its check on films. For about 55 bulk oxide glasses at room temperature, it gave a median 0.8 of the measured value, and 0.65 to 1.1 for eight in ten. About a quarter of those were measured as diffusivities, which we multiplied by our own heat capacities. For 19 oxide and nitride films the median was 0.8 too, but that range was 0.5 to 1.6, and it predicted the changes between one laboratory's films no better than assuming none. In–Zn and In–Ga–Zn oxides read 0.45 to 0.75, and no oxide of Hf or Zr could be checked. Other temperatures are nearly unchecked, and the cold values can be much lower still, as Si₃N₄'s was at 100 K.", "at_300_k_w_per_m_k": 0.9, "along_x_y_and_z_at_300_k_w_per_m_k": [0.862, 0.975, 0.864], "by_temperature_w_per_m_k": {"100 K": 0.388, "150 K": 0.579, "200 K": 0.723, "250 K": 0.826, "300 K": 0.9, "400 K": 0.994, "500 K": 1.05, "600 K": 1.08}}, "dielectric_response": {"method": "Perturbation theory in r²SCAN+rVV10 by our DFT code, on a shifted 2×2×2 mesh, with the ions' part from the harmonic modes at Γ. One soft mode can dominate that part in a cell.", "known_error": "These weren't themselves checked against measurements. In 356 oxide cells both constants were a median 2% above those of a method in VASP, whose static constant erred by about 25% against measured oxides. That one was 1.6 to 1.8 times too high for five of nine films with much La or Zr, and only 0.4 to 0.6 of the four highest measured constants, those of Nb₂O₅, SrTa₂O₆, LaLuO₃ and a bismuth borate.", "electronic_dielectric_constant": 3.77, "static_dielectric_constant": 15.3, "mean_born_charges_e": {"Al": 2.63, "La": 3.94, "Mg": 2.06, "N": -2.48, "O": -2.22}}, "run_times": ["r²SCAN+rVV10 relaxation, perturbation theory with a field and Allen–Feldman sums in our DFT code (100 atoms): 393 s on 16 vCPUs (AMD EPYC)."]}